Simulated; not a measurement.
{"formula": "Sr2Pt2Ga3Sn", "space_group": "Cm", "property": "Bader charges", "method": {"name": "r²SCAN, with Bader's analysis of the density", "program": "our DFT code", "known_error": "In our tests on over 100 crystals, our DFT code's and VASP's mean charges of an element differed by 0.01 e in the median, and by about 0.3 e at most, in perchlorates, where our DFT code's match a calculation with all the electrons."}, "notes": ["A Bader charge is not an oxidation state: in a salt it's usually smaller, and in an alloy it also counts how the atoms share the space.", "Our own script averages the atoms' charges, and gives any maximum of the density on a bond between two like atoms of a non-metal or metalloid to those atoms.", "Electrons between the atoms, as in an electride, count as an atom's unless the density has a maximum there.", "The values leave out spin–orbit coupling."], "structure": {"cell": {"a": 11.476, "b": 4.277, "c": 7.318, "beta": 90.41}, "sites": [["Sr", "2a", 0, 0, 0], ["Sr", "2a", 0.1176, 0, 0.5182], ["Pt", "2a", 0.2706, 0, 0.0133], ["Pt", "2a", 0.8352, 0, 0.5271], ["Ga", "2a", 0.3873, 0, 0.7134], ["Ga", "2a", 0.72, 0, 0.8284], ["Ga", "2a", 0.724, 0, 0.2092], ["Sn", "2a", 0.4058, 0, 0.3207]], "relaxed_in": "r²SCAN", "starting_structure": "a calculated one from the Open Quantum Materials Database"}, "values": {"mean_charges_e": {"Sr": 1.38, "Pt": -1.51, "Ga": 0.09, "Sn": 0.0}, "mean_basin_volumes_Å3": {"Sr": 19.5, "Pt": 26.5, "Ga": 20.3, "Sn": 26.8}}, "ground_state": {"method": "r²SCAN", "program": "our DFT code", "energy_above_hull_meV_per_atom": 41, "magnetic_order": "none"}, "run_times": {"this_property": ["Our DFT code, r²SCAN single point with Bader charges (8 atoms, 540 k-points): 20 s on 16 vCPUs (AMD EPYC)."]}}